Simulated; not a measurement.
{"series": "Na on B's site in different crystals", "what_changes": "the host, in order of its band gap", "about": "These values are gathered from the members' own records, and the series may have further members that aren't given here. A pair of members is compared in the methods that have both. The methods disagree on it if two put it in opposite orders, each by more than any stated margin, and it's otherwise too close to tell if one is within that margin. Signs are counted likewise. A percentage is null where the mean size is within the margin. Agreement between methods doesn't show that they're right.", "quantities": [{"quantity": "the donor level, at which it stops being positive, in eV below the conduction-band bottom", "methods_and_checks": ["Each member is one guest atom in a supercell at one k-point, corrected for the cell's size, and usually by a larger cell in r²SCAN, which in narrow gaps has four. With VASP its structures were searched for in PBEsol and relaxed in r²SCAN, with rVV10 where that is named. The hybrids HSE06 and DD-RSH-CAM, in our DFT code, start mainly from those and from each other's, and r²SCAN's levels are set against HSE06's band edges, so the three aren't independent. Spin–orbit coupling is left out. Where an element has several sites, members may be on different ones. A value that isn't settled is left out, and the members' own records have further doubts. On 104 measured levels r²SCAN was 14% of the gap off on average, which passed our mark. It missed on 3d metals on a site and in Ge. On 105 measured levels HSE06 was 13% of the gap off on average, which passed our mark. It missed on 3d metals on a site, on interstitials and in Ge. On 98 measured levels DD-RSH-CAM was 16% of the gap off on average, which passed our mark. It missed on 3d metals on a site, on interstitials, in Ge, on single acceptors, on interstitial hydrogen and on 3d metals. The tests of the method as it's run here weren't blind: the calculation, and our rules for which values count, were refined after results on those cases had been seen, though nothing was fitted to them. In earlier blind tests against measurement, all three passed our mark on hydrogen and missed it on single donors, and r²SCAN passed it on 3d metals and missed it on single acceptors. A level in the gap is never negative, so the tally of signs says nothing here."], "members": [{"member": "BAs (F-43m)", "note": "It has no larger supercell."}, {"member": "Al7BN8 (Cm)", "note": "None is counted, though there may be one, in r²SCAN.", "HSE06": 4.51, "DD-RSH-CAM": 4.71}, {"member": "BN (P6_3/mmc)", "note": "It was also given starting structures that our other runs suggested, which other members may have lacked.", "r²SCAN+rVV10": 5.06, "HSE06": 5.13, "DD-RSH-CAM": 5.41}, {"member": "BN (F-43m)", "note": "None is counted, though there may be one, in r²SCAN. It isn't settled in HSE06 and DD-RSH-CAM."}]}, {"quantity": "the acceptor level, at which it turns negative, in eV above the valence-band top", "methods_and_checks": ["Each member is one guest atom in a supercell at one k-point, corrected for the cell's size, and usually by a larger cell in r²SCAN, which in narrow gaps has four. With VASP its structures were searched for in PBEsol and relaxed in r²SCAN, with rVV10 where that is named. The hybrids HSE06 and DD-RSH-CAM, in our DFT code, start mainly from those and from each other's, and r²SCAN's levels are set against HSE06's band edges, so the three aren't independent. Spin–orbit coupling is left out. Where an element has several sites, members may be on different ones. A value that isn't settled is left out, and the members' own records have further doubts. On 104 measured levels r²SCAN was 14% of the gap off on average, which passed our mark. It missed on 3d metals on a site and in Ge. On 105 measured levels HSE06 was 13% of the gap off on average, which passed our mark. It missed on 3d metals on a site, on interstitials and in Ge. On 98 measured levels DD-RSH-CAM was 16% of the gap off on average, which passed our mark. It missed on 3d metals on a site, on interstitials, in Ge, on single acceptors, on interstitial hydrogen and on 3d metals. The tests of the method as it's run here weren't blind: the calculation, and our rules for which values count, were refined after results on those cases had been seen, though nothing was fitted to them. In earlier blind tests against measurement, all three passed our mark on hydrogen and missed it on single donors, and r²SCAN passed it on 3d metals and missed it on single acceptors. A level in the gap is never negative, so the tally of signs says nothing here."], "members": [{"member": "BAs (F-43m)", "note": "It isn't settled in r²SCAN. It has no larger supercell."}, {"member": "Al7BN8 (Cm)", "note": "None is counted, though there may be one, in r²SCAN.", "HSE06": 0.84, "DD-RSH-CAM": 1.49}, {"member": "BN (P6_3/mmc)", "note": "It was also given starting structures that our other runs suggested, which other members may have lacked.", "r²SCAN+rVV10": 2.78, "HSE06": 2.66, "DD-RSH-CAM": 3.54}]}, {"quantity": "formation energy from the elements at 0 K, with the Fermi level in mid-gap, in eV", "methods_and_checks": ["The guest comes from its element at 0 K, and any atom that it replaces returns to its own, so no compound limits their chemical potentials. The Fermi level is in the middle of HSE06's gap, and each method has its own lowest charge there. The elements have r²SCAN's structures and magnetic orders in each method, but for weak moments and moves worth under 0.05 eV, and any change that r²SCAN found in a larger supercell is added in each. Unless it's noted otherwise, the r²SCAN and rev-vdW-DF2 values are VASP's, shifted by our DFT code's difference from it on single points in r²SCAN. The HSE06 value comes from the same code and supercells as its levels, with no dispersion forces. The rev-vdW-DF2 value comes from single points in VASP on r²SCAN's structures and spins, at each charge within 0.5 eV of the lowest in r²SCAN. HSE06's and rev-vdW-DF2's formation energies haven't been checked against measurements."], "members": [{"member": "BAs (F-43m)", "note": "It has no larger supercell.", "r²SCAN": 4.67, "HSE06": 5.05, "rev-vdW-DF2": 4.5}, {"member": "Al7BN8 (Cm)", "r²SCAN": 1.53, "HSE06": 1.59, "rev-vdW-DF2": 1.83}, {"member": "BN (P6_3/mmc)", "note": "The charge in mid-gap is 0 in r²SCAN+rVV10, −1 in HSE06, −1 in rev-vdW-DF2. It was also given starting structures that our other runs suggested, which other members may have lacked.", "r²SCAN+rVV10": 7.66, "HSE06": 8.23, "rev-vdW-DF2": 7.43}, {"member": "BN (F-43m)", "r²SCAN": 9.87, "rev-vdW-DF2": 9.85}], "agreement": {"margin": 0.1, "all methods": {"on_each_member's_sign": {"agree": 4, "disagree": 0}, "on_each_pair's_order": {"agree": 5, "disagree": 0}}, "r²SCAN against rev-vdW-DF2": {"on_each_member's_sign": {"agree": 3, "disagree": 0}, "on_each_pair's_order": {"agree": 3, "disagree": 0}, "mean_difference": -0.0367, "mean_absolute_difference_as_percent_of_the_mean_size": 3.0, "mean_absolute_difference_in_changes_between_members_as_percent_of_their_mean_size": 5.9}, "HSE06 against rev-vdW-DF2": {"on_each_member's_sign": {"agree": 3, "disagree": 0}, "on_each_pair's_order": {"agree": 3, "disagree": 0}, "mean_difference": 0.37, "mean_absolute_difference_as_percent_of_the_mean_size": 11.6, "mean_absolute_difference_in_changes_between_members_as_percent_of_their_mean_size": 18.6}}}]}